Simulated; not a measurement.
{"material": "amorphous Zn₀.₉Y₀.₁O₁.₀₅ on InAlAs₂", "family": "amorphous insulators on silicon, germanium and other cubic channels", "design": {"channel": "InAlAs2", "host": "Zn", "guest": "Y", "share": 0.1, "nitrogen": 0}, "what": "one periodic stack of amorphous Zn₀.₉Y₀.₁O₁.₀₅ and InAlAs₂(001), with two interfaces", "formula": "Al24In24Y10Zn85As40O112", "method": "A stack is periodic, with two abrupt interfaces on InAlAs₂(001), and has no native oxide, interlayer, hydrogen or fixed charge. Both of the channel's faces end in Al and In. The insulator has just enough extra anions to take the electrons of the faces' cut bonds. The channel is an unstrained, ordered cell of eight atoms, and not a random alloy. The insulator was melted and quenched between the faces by the learned potential PET-MAD, with every mass set to 25 u, under restraints that keep the channel whole, its back bonds free of anions, the anions apart and the film unpolarised. Then r²SCAN relaxed it for up to about eight steps at one k-point, with the channel's inner planes held, and lined up the two sides by the potentials at their atoms. The insulator's edges are medians over 6 cells of the glass alone, which PET-MAD quenched and r²SCAN relaxed. They are from PBE0 with 1/ε∞ of exact exchange, in one snapshot of PET-MAD's zero-point and 300 K vibrations. The channel's edges are HSE06's at r²SCAN's lattice, with the valence edge raised as spin–orbit coupling raises r²SCAN's. The code is our DFT code, but for the channel's lattice and spin–orbit shift and the glass's ε∞, which are VASP's.", "check_against_measurements": {"summary": "This method failed its check, against internal photoemission from one group on 12 channels and photoemission from seven groups on silicon. Between channels, a change in the insulator's conduction edge over the channel's valence edge was 0.68 eV off (root mean square), where 0.5 was allowed and predicting no change gives 0.70. A change of insulator was 0.69 eV off for electrons, against 0.64, and 0.87 for holes, against 0.92. Without silica, both were about twice as far off as predicting no change. Against internal photoemission, the conduction edges of insulators other than silica lay 0.5 eV too low on silicon, on average, and 0.5 eV too high on germanium. Barriers for holes were 0.7 eV too high on average, and Al₂O₃'s and HfO₂'s on silicon 0.9 to 2.3 eV too high. Nine of the alloy channels weren't compared, SiGe among them. The channel's gap, which the barrier for electrons subtracts, is unchecked, as are the density, the permittivity and the bonds.", "properties": {}}, "caveats": ["The potential feels no long-range field, and it sets where the ions near the interface end up, and so the interface's dipole. Melting eight pairs again in r²SCAN moved their mean barriers by up to 0.7 eV, and the standard errors leave that out.", "A stack has a gap if r²SCAN gives it over 0.3 eV at its one k-point. The others are averaged in, and the mean is unsound if they are the majority.", "By our own rule, a cell is partly crystallised if its cations' strongest Bragg peak is over half a perfect crystal's. Glassy ones have 0.15 to 0.4 of it, and some lie between.", "The hybrid's gaps of these glasses can miss those of real films by about 2 eV either way. Silica's is 9.9 eV against a measured 8.9 (Afanas'ev and Stesmans, 2000)."], "this_stack": {"electron_barrier_ev": -0.813, "hole_barrier_ev": 2.665, "r2scan_gap_at_one_k_point_ev": 0.551}, "mean_of_all_stacks": {"electron_barrier_ev": -0.605, "hole_barrier_ev": 2.457, "percent_with_a_gap": 90.0}, "partly_crystallised": false, "strongest_bragg_peak_of_the_cations": 0.215, "mean_atom_of_the_channel_faces": {"bonds_to_insulator_anions": 2.312, "bonds_to_insulator_cations": 0.375, "bonds_along_the_face": 0.0, "share_with_under_four_bonds": 0.0}, "largest_force_left_ev_angstrom": 0.103, "quench_ps": 15.6, "structure_from_learned_potential": {"lattice_angstrom": [[11.771, 0.0, 0.0], [0.0, 11.771, 0.0], [0.0, 0.0, 35.962]], "sites_fractional": [["Al", 0.0026, 0.9575, 0.4342], ["In", 0.2575, 0.286, 0.4074], ["Al", 0.9588, 0.5069, 0.428], ["In", 0.2939, 0.7783, 0.4016], ["Al", 0.5005, 0.9955, 0.4101], ["In", 0.7898, 0.2577, 0.4009], ["Al", 0.5017, 0.4696, 0.4205], ["In", 0.7757, 0.7942, 0.4056], ["As", 0.102, 0.3862, 0.3686], ["As", 0.3894, 0.1351, 0.3723], ["As", 0.1164, 0.8858, 0.3761], ["As", 0.4053, 0.6201, 0.3676], ["As", 0.6188, 0.3732, 0.3703], ["As", 0.9157, 0.1172, 0.3668], ["As", 0.618, 0.8882, 0.3644], ["As", 0.8903, 0.6307, 0.3742], ["Al", 0.007, 0.2537, 0.3267], ["In", 0.2513, 0.0082, 0.3299], ["Al", 0.0063, 0.7534, 0.3304], ["In", 0.2503, 0.5019, 0.329], ["Al", 0.5046, 0.2526, 0.3281], ["In", 0.7629, 0.0155, 0.327], ["Al", 0.504, 0.7535, 0.3264], ["In", 0.7521, 0.5053, 0.3297], ["As", 0.1142, 0.125, 0.2864], ["As", 0.3858, 0.375, 0.2864], ["As", 0.1142, 0.625, 0.2864], ["As", 0.3858, 0.875, 0.2864], ["As", 0.6142, 0.125, 0.2864], ["As", 0.8858, 0.375, 0.2864], ["As", 0.6142, 0.625, 0.2864], ["As", 0.8858, 0.875, 0.2864], ["Al", 0.0, 0.0, 0.2455], ["In", 0.25, 0.25, 0.2455], ["Al", 0.0, 0.5, 0.2455], ["In", 0.25, 0.75, 0.2455], ["Al", 0.5, 0.0, 0.2455], ["In", 0.75, 0.25, 0.2455], ["Al", 0.5, 0.5, 0.2455], ["In", 0.75, 0.75, 0.2455], ["As", 0.1142, 0.375, 0.2046], ["As", 0.3858, 0.125, 0.2046], ["As", 0.1142, 0.875, 0.2046], ["As", 0.3858, 0.625, 0.2046], ["As", 0.6142, 0.375, 0.2046], ["As", 0.8858, 0.125, 0.2046], ["As", 0.6142, 0.875, 0.2046], ["As", 0.8858, 0.625, 0.2046], ["Al", 0.0, 0.25, 0.1637], ["In", 0.25, 0.0, 0.1637], ["Al", 0.0, 0.75, 0.1637], ["In", 0.25, 0.5, 0.1637], ["Al", 0.5, 0.25, 0.1637], ["In", 0.75, 0.0, 0.1637], ["Al", 0.5, 0.75, 0.1637], ["In", 0.75, 0.5, 0.1637], ["As", 0.1142, 0.125, 0.1227], ["As", 0.3858, 0.375, 0.1227], ["As", 0.1142, 0.625, 0.1227], ["As", 0.3858, 0.875, 0.1227], ["As", 0.6142, 0.125, 0.1227], ["As", 0.8858, 0.375, 0.1227], ["As", 0.6142, 0.625, 0.1227], ["As", 0.8858, 0.875, 0.1227], ["Al", 0.003, 0.0002, 0.0806], ["In", 0.248, 0.2512, 0.0795], ["Al", 0.9971, 0.5052, 0.0812], ["In", 0.2506, 0.7471, 0.0817], ["Al", 0.4969, 0.0029, 0.0826], ["In", 0.754, 0.2503, 0.081], ["Al", 0.4875, 0.5102, 0.0838], ["In", 0.7445, 0.7579, 0.0811], ["As", 0.1229, 0.3946, 0.0397], ["As", 0.3857, 0.1189, 0.0385], ["As", 0.1189, 0.8745, 0.0393], ["As", 0.397, 0.6413, 0.0404], ["As", 0.6102, 0.3892, 0.0484], ["As", 0.9023, 0.1341, 0.0388], ["As", 0.614, 0.8904, 0.04], ["As", 0.8829, 0.6372, 0.0397], ["Al", 0.9815, 0.3028, 0.0007], ["In", 0.286, 0.9574, 0.998], ["Al", 0.0125, 0.7427, 0.9978], ["In", 0.2441, 0.5421, 0.9989], ["Al", 0.5171, 0.2541, 0.0071], ["In", 0.7359, 0.0385, 0.0029], ["Al", 0.5289, 0.7841, 0.9872], ["In", 0.7356, 0.5157, 0.0039], ["O", 0.9471, 0.536, 0.7364], ["O", 0.028, 0.0955, 0.8208], ["Zn", 0.9967, 0.4671, 0.826], ["Zn", 0.1032, 0.7129, 0.5714], ["Zn", 0.0805, 0.5421, 0.4948], ["Zn", 0.2326, 0.2329, 0.6631], ["Y", 0.0473, 0.9033, 0.9179], ["Zn", 0.6744, 0.0707, 0.8403], ["Zn", 0.9334, 0.8756, 0.5076], ["O", 0.4293, 0.9172, 0.7157], ["Zn", 0.4914, 0.4962, 0.9686], ["Zn", 0.2278, 0.648, 0.8164], ["Zn", 0.8411, 0.1265, 0.9134], ["O", 0.9612, 0.6938, 0.6051], ["Zn", 0.9627, 0.2865, 0.5657], ["Zn", 0.8232, 0.0781, 0.5552], ["O", 0.543, 0.4844, 0.8169], ["O", 0.7604, 0.891, 0.6051], ["O", 0.1584, 0.0224, 0.7357], ["Zn", 0.0681, 0.632, 0.9255], ["Zn", 0.9601, 0.2194, 0.7888], ["Zn", 0.1544, 0.0934, 0.7829], ["Zn", 0.2976, 0.9184, 0.8281], ["O", 0.5759, 0.3877, 0.5979], ["Zn", 0.8119, 0.144, 0.7078], ["Zn", 0.8424, 0.3926, 0.4839], ["O", 0.3176, 0.4531, 0.7597], ["Zn", 0.475, 0.174, 0.5491], ["Zn", 0.5285, 0.7531, 0.4459], ["O", 0.0038, 0.336, 0.8641], ["O", 0.3771, 0.298, 0.8183], ["Y", 0.5909, 0.547, 0.6345], ["O", 0.3673, 0.3054, 0.5505], ["O", 0.269, 0.2356, 0.4641], ["Zn", 0.1937, 0.1004, 0.4748], ["Zn", 0.6256, 0.6794, 0.9269], ["Zn", 0.3255, 0.0329, 0.9083], ["O", 0.4747, 0.5158, 0.5204], ["Zn", 0.5069, 0.8784, 0.8519], ["Zn", 0.4043, 0.4992, 0.8957], ["O", 0.4804, 0.1402, 0.6042], ["O", 0.3408, 0.5702, 0.8492], ["O", 0.4115, 0.8977, 0.6034], ["Zn", 0.0678, 0.184, 0.8661], ["Y", 0.2956, 0.5205, 0.6477], ["Zn", 0.8696, 0.9711, 0.7737], ["O", 0.7476, 0.4462, 0.8603], ["O", 0.6185, 0.8411, 0.951], ["O", 0.1816, 0.5908, 0.6048], ["O", 0.8651, 0.3865, 0.6002], ["O", 0.2342, 0.0704, 0.5826], ["O", 0.7385, 0.4772, 0.5194], ["Zn", 0.3707, 0.4609, 0.8091], ["O", 0.506, 0.3637, 0.8915], ["O", 0.6557, 0.4475, 0.9551], ["Zn", 0.6236, 0.7032, 0.7245], ["O", 0.4435, 0.3347, 0.974], ["O", 0.758, 0.1715, 0.453], ["O", 0.0955, 0.8501, 0.6719], ["O", 0.8109, 0.1445, 0.8589], ["Zn", 0.832, 0.3482, 0.654], ["Zn", 0.8208, 0.582, 0.7028], ["O", 0.5564, 0.0525, 0.4524], ["Zn", 0.45, 0.7828, 0.6834], ["Zn", 0.8348, 0.8452, 0.7157], ["O", 0.4698, 0.4903, 0.683], ["O", 0.0155, 0.5797, 0.5429], ["Zn", 0.6449, 0.1705, 0.6354], ["Zn", 0.8716, 0.8061, 0.5771], ["O", 0.4934, 0.6503, 0.897], ["Zn", 0.4579, 0.2942, 0.626], ["O", 0.4238, 0.8798, 0.4301], ["Zn", 0.5895, 0.9723, 0.7057], ["Y", 0.7208, 0.4977, 0.7985], ["Zn", 0.2434, 0.2427, 0.5795], ["O", 0.9095, 0.5516, 0.4731], ["Y", 0.1294, 0.4822, 0.7426], ["Zn", 0.0556, 0.9915, 0.6958], ["Zn", 0.1933, 0.8429, 0.4799], ["Zn", 0.5322, 0.3241, 0.8374], ["O", 0.5966, 0.7171, 0.6687], ["Y", 0.5784, 0.9778, 0.5909], ["Zn", 0.4462, 0.4493, 0.5685], ["O", 0.5068, 0.7886, 0.5041], ["O", 0.0379, 0.0844, 0.4591], ["O", 0.0853, 0.1439, 0.6677], ["O", 0.5449, 0.3701, 0.4565], ["Zn", 0.8372, 0.3052, 0.8536], ["Zn", 0.3237, 0.9428, 0.553], ["O", 0.2029, 0.005, 0.9475], ["Zn", 0.1975, 0.7398, 0.6851], ["O", 0.6213, 0.0044, 0.6528], ["O", 0.0456, 0.282, 0.9574], ["O", 0.8094, 0.2907, 0.9186], ["O", 0.6081, 0.7562, 0.829], ["Zn", 0.3076, 0.0294, 0.7165], ["Zn", 0.3489, 0.7385, 0.6022], ["Zn", 0.683, 0.2066, 0.7674], ["O", 0.9082, 0.2956, 0.7028], ["O", 0.8584, 0.9378, 0.4277], ["O", 0.8082, 0.1755, 0.6509], ["O", 0.6973, 0.1382, 0.5811], ["O", 0.3602, 0.8924, 0.8793], ["O", 0.6883, 0.3693, 0.7503], ["Zn", 0.7302, 0.9987, 0.458], ["Zn", 0.9083, 0.0103, 0.847], ["Zn", 0.6039, 0.2161, 0.4679], ["O", 0.1566, 0.7541, 0.9072], ["O", 0.2751, 0.9728, 0.4971], ["O", 0.9473, 0.8182, 0.9614], ["O", 0.8792, 0.3631, 0.7978], ["O", 0.2253, 0.1684, 0.8924], ["O", 0.844, 0.7289, 0.6776], ["O", 0.286, 0.0739, 0.816], ["O", 0.0392, 0.8514, 0.4679], ["Zn", 0.7875, 0.9907, 0.6478], ["O", 0.8675, 0.2664, 0.5213], ["Zn", 0.8742, 0.5526, 0.5981], ["O", 0.5905, 0.1849, 0.8127], ["O", 0.0049, 0.0876, 0.9072], ["O", 0.7671, 0.9415, 0.8156], ["Zn", 0.4664, 0.2502, 0.9285], ["O", 0.3537, 0.4376, 0.4291], ["O", 0.8305, 0.0072, 0.508], ["Zn", 0.8448, 0.5894, 0.8756], ["Zn", 0.7453, 0.8284, 0.8597], ["O", 0.477, 0.0122, 0.5378], ["Zn", 0.2941, 0.2103, 0.8489], ["O", 0.5497, 0.592, 0.4456], ["Y", 0.3728, 0.3677, 0.4923], ["Zn", 0.6394, 0.8659, 0.7873], ["O", 0.8847, 0.9897, 0.6911], ["Zn", 0.8546, 0.6042, 0.5199], ["Zn", 0.6678, 0.7865, 0.5071], ["O", 0.7651, 0.0153, 0.9451], ["Zn", 0.489, 0.1759, 0.7024], ["Zn", 0.6078, 0.5009, 0.4883], ["O", 0.3461, 0.1151, 0.6714], ["Zn", 0.901, 0.1499, 0.4817], ["O", 0.1147, 0.328, 0.564], ["O", 0.0208, 0.8699, 0.5568], ["O", 0.1095, 0.645, 0.9788], ["Zn", 0.445, 0.1077, 0.7923], ["O", 0.197, 0.3455, 0.7019], ["O", 0.1186, 0.5436, 0.801], ["O", 0.8822, 0.377, 0.4321], ["O", 0.2192, 0.5933, 0.7044], ["O", 0.6353, 0.1842, 0.9875], ["Zn", 0.596, 0.9924, 0.9275], ["Zn", 0.9636, 0.1494, 0.6345], ["Zn", 0.4074, 0.828, 0.7641], ["Zn", 0.1288, 0.4813, 0.5718], ["O", 0.2812, 0.7164, 0.4608], ["Zn", 0.1267, 0.1544, 0.9395], ["O", 0.289, 0.7854, 0.8001], ["O", 0.5788, 0.2589, 0.5191], ["O", 0.8126, 0.7615, 0.5275], ["Zn", 0.0881, 0.0075, 0.5728], ["O", 0.4623, 0.6964, 0.7372], ["O", 0.6403, 0.1228, 0.7231], ["Y", 0.7029, 0.3242, 0.5574], ["O", 0.9274, 0.8274, 0.7595], ["O", 0.3882, 0.165, 0.745], ["Zn", 0.0626, 0.2428, 0.7124], ["Zn", 0.7384, 0.2949, 0.9671], ["O", 0.1108, 0.2599, 0.7656], ["O", 0.8439, 0.1287, 0.7632], ["Zn", 0.4533, 0.9553, 0.4871], ["Zn", 0.9832, 0.76, 0.6516], ["O", 0.8984, 0.8876, 0.882], ["O", 0.3891, 0.8281, 0.9718], ["O", 0.9645, 0.1167, 0.5825], ["O", 0.0994, 0.5264, 0.4414], ["Zn", 0.7989, 0.8482, 0.9342], ["Zn", 0.6727, 0.4071, 0.9043], ["Zn", 0.9635, 0.3716, 0.9182], ["Zn", 0.3897, 0.5566, 0.7254], ["O", 0.5626, 0.2754, 0.6683], ["Zn", 0.2532, 0.5579, 0.4433], ["O", 0.7352, 0.4705, 0.6734], ["O", 0.2477, 0.5145, 0.5033], ["O", 0.7617, 0.7116, 0.9007], ["Zn", 0.9012, 0.6732, 0.774], ["O", 0.854, 0.3731, 0.9959], ["Zn", 0.3529, 0.0402, 0.6244], ["O", 0.679, 0.8266, 0.4547], ["O", 0.4658, 0.0925, 0.927], ["O", 0.7294, 0.6258, 0.6036], ["O", 0.3307, 0.7182, 0.6552], ["O", 0.2649, 0.7727, 0.5545], ["Zn", 0.512, 0.6304, 0.8422], ["Y", 0.3373, 0.7397, 0.9191], ["O", 0.4865, 0.9419, 0.7992], ["Zn", 0.7274, 0.7547, 0.6377], ["O", 0.3385, 0.5523, 0.9454], ["O", 0.9591, 0.5328, 0.9098], ["Zn", 0.2886, 0.2924, 0.7482], ["O", 0.63, 0.9556, 0.8762], ["Zn", 0.6067, 0.3989, 0.7031], ["O", 0.4252, 0.5786, 0.6028], ["O", 0.6767, 0.8629, 0.7352], ["O", 0.5752, 0.6405, 0.9792], ["Y", 0.3644, 0.6632, 0.515], ["O", 0.2983, 0.3346, 0.6258], ["O", 0.8774, 0.5966, 0.8216], ["O", 0.7378, 0.6213, 0.7513], ["Zn", 0.8584, 0.3904, 0.7423]]}, "structure_after_r2scan": {"lattice_angstrom": [[11.771, 0.0, 0.0], [0.0, 11.771, 0.0], [0.0, 0.0, 35.962]], "sites_fractional": [["Al", 0.001, 0.94, 0.4344], ["In", 0.2587, 0.2693, 0.4063], ["Al", 0.9659, 0.4882, 0.4253], ["In", 0.2899, 0.7675, 0.4018], ["Al", 0.4997, 0.9842, 0.4093], ["In", 0.7882, 0.2436, 0.3995], ["Al", 0.5055, 0.4532, 0.4197], ["In", 0.7738, 0.7816, 0.404], ["As", 0.1025, 0.376, 0.3696], ["As", 0.3919, 0.1261, 0.371], ["As", 0.1156, 0.8768, 0.3762], ["As", 0.4042, 0.6142, 0.3674], ["As", 0.6215, 0.3637, 0.3695], ["As", 0.9187, 0.1081, 0.366], ["As", 0.6189, 0.8816, 0.3637], ["As", 0.8896, 0.6208, 0.3736], ["Al", 0.0033, 0.2499, 0.3265], ["In", 0.2483, 0.0033, 0.3298], ["Al", 0.0026, 0.7482, 0.3303], ["In", 0.2467, 0.4977, 0.3294], ["Al", 0.5031, 0.2494, 0.3272], ["In", 0.7616, 0.0131, 0.3269], ["Al", 0.5012, 0.7501, 0.3264], ["In", 0.7502, 0.5016, 0.3293], ["As", 0.1142, 0.125, 0.2864], ["As", 0.3858, 0.375, 0.2864], ["As", 0.1142, 0.625, 0.2864], ["As", 0.3858, 0.875, 0.2864], ["As", 0.6142, 0.125, 0.2864], ["As", 0.8858, 0.375, 0.2864], ["As", 0.6142, 0.625, 0.2864], ["As", 0.8858, 0.875, 0.2864], ["Al", 0.0, 0.0, 0.2455], ["In", 0.25, 0.25, 0.2455], ["Al", 0.0, 0.5, 0.2455], ["In", 0.25, 0.75, 0.2455], ["Al", 0.5, 0.0, 0.2455], ["In", 0.75, 0.25, 0.2455], ["Al", 0.5, 0.5, 0.2455], ["In", 0.75, 0.75, 0.2455], ["As", 0.1142, 0.375, 0.2046], ["As", 0.3858, 0.125, 0.2046], ["As", 0.1142, 0.875, 0.2046], ["As", 0.3858, 0.625, 0.2046], ["As", 0.6142, 0.375, 0.2046], ["As", 0.8858, 0.125, 0.2046], ["As", 0.6142, 0.875, 0.2046], ["As", 0.8858, 0.625, 0.2046], ["Al", 0.0, 0.25, 0.1637], ["In", 0.25, 0.0, 0.1637], ["Al", 0.0, 0.75, 0.1637], ["In", 0.25, 0.5, 0.1637], ["Al", 0.5, 0.25, 0.1637], ["In", 0.75, 0.0, 0.1637], ["Al", 0.5, 0.75, 0.1637], ["In", 0.75, 0.5, 0.1637], ["As", 0.1142, 0.125, 0.1227], ["As", 0.3858, 0.375, 0.1227], ["As", 0.1142, 0.625, 0.1227], ["As", 0.3858, 0.875, 0.1227], ["As", 0.6142, 0.125, 0.1227], ["As", 0.8858, 0.375, 0.1227], ["As", 0.6142, 0.625, 0.1227], ["As", 0.8858, 0.875, 0.1227], ["Al", 0.0014, 0.0005, 0.0803], ["In", 0.2488, 0.2496, 0.08], ["Al", 0.9982, 0.5025, 0.0811], ["In", 0.2496, 0.7476, 0.0819], ["Al", 0.4977, 0.0003, 0.082], ["In", 0.7544, 0.2485, 0.0816], ["Al", 0.4892, 0.5084, 0.0831], ["In", 0.7454, 0.7561, 0.0814], ["As", 0.1193, 0.3873, 0.0388], ["As", 0.3808, 0.1128, 0.038], ["As", 0.1112, 0.8687, 0.0388], ["As", 0.3922, 0.6375, 0.0396], ["As", 0.6083, 0.3822, 0.047], ["As", 0.8974, 0.132, 0.0373], ["As", 0.6111, 0.8825, 0.039], ["As", 0.8786, 0.6297, 0.0396], ["Al", 0.9773, 0.2963, 0.999], ["In", 0.2777, 0.9494, 0.9978], ["Al", 0.0058, 0.7337, 0.9975], ["In", 0.2378, 0.5345, 0.9986], ["Al", 0.5122, 0.2459, 0.0064], ["In", 0.7301, 0.0326, 0.0021], ["Al", 0.5196, 0.7727, 0.9873], ["In", 0.7316, 0.5092, 0.0022], ["O", 0.9331, 0.5116, 0.7341], ["O", 0.0136, 0.0745, 0.8196], ["Zn", 0.983, 0.448, 0.826], ["Zn", 0.0941, 0.695, 0.5705], ["Zn", 0.0886, 0.5328, 0.4907], ["Zn", 0.2196, 0.2083, 0.6622], ["Y", 0.0364, 0.8881, 0.9173], ["Zn", 0.6609, 0.0512, 0.84], ["Zn", 0.9275, 0.8546, 0.5074], ["O", 0.4147, 0.8926, 0.7154], ["Zn", 0.4844, 0.485, 0.9689], ["Zn", 0.2135, 0.6257, 0.8168], ["Zn", 0.8297, 0.1114, 0.9132], ["O", 0.9404, 0.6622, 0.6035], ["Zn", 0.9505, 0.2652, 0.5651], ["Zn", 0.812, 0.0611, 0.553], ["O", 0.5305, 0.462, 0.8153], ["O", 0.745, 0.8645, 0.6043], ["O", 0.1433, 0.9952, 0.7343], ["Zn", 0.0582, 0.6193, 0.9253], ["Zn", 0.9444, 0.1986, 0.7891], ["Zn", 0.1375, 0.0687, 0.7813], ["Zn", 0.2838, 0.8967, 0.8281], ["O", 0.5632, 0.3635, 0.597], ["Zn", 0.797, 0.1183, 0.7065], ["Zn", 0.8436, 0.3715, 0.4821], ["O", 0.3011, 0.4271, 0.7587], ["Zn", 0.4631, 0.1518, 0.5485], ["Zn", 0.525, 0.7375, 0.4439], ["O", 0.9916, 0.3175, 0.8624], ["O", 0.366, 0.2721, 0.8161], ["Y", 0.5715, 0.5218, 0.6347], ["O", 0.3546, 0.2829, 0.5489], ["O", 0.2705, 0.2149, 0.4626], ["Zn", 0.193, 0.0823, 0.4749], ["Zn", 0.6092, 0.6671, 0.9254], ["Zn", 0.3157, 0.0169, 0.9079], ["O", 0.4745, 0.4949, 0.5212], ["Zn", 0.4946, 0.8573, 0.8518], ["Zn", 0.3892, 0.485, 0.8956], ["O", 0.4687, 0.1157, 0.6035], ["O", 0.3286, 0.5448, 0.847], ["O", 0.3988, 0.8737, 0.6014], ["Zn", 0.0546, 0.1652, 0.8651], ["Y", 0.2779, 0.495, 0.6477], ["Zn", 0.8577, 0.9487, 0.7733], ["O", 0.7353, 0.4293, 0.8591], ["O", 0.6079, 0.8269, 0.9498], ["O", 0.1643, 0.5739, 0.6066], ["O", 0.8465, 0.3631, 0.5998], ["O", 0.2233, 0.0488, 0.5811], ["O", 0.7399, 0.4561, 0.5181], ["Zn", 0.3587, 0.436, 0.8076], ["O", 0.4929, 0.3496, 0.8903], ["O", 0.6486, 0.4376, 0.9533], ["Zn", 0.608, 0.6781, 0.7251], ["O", 0.437, 0.3244, 0.973], ["O", 0.7567, 0.1556, 0.4515], ["O", 0.0783, 0.8242, 0.6687], ["O", 0.7972, 0.126, 0.8578], ["Zn", 0.8136, 0.3222, 0.6534], ["Zn", 0.8052, 0.5576, 0.7021], ["O", 0.5547, 0.0371, 0.4521], ["Zn", 0.4337, 0.7568, 0.684], ["Zn", 0.819, 0.8199, 0.7148], ["O", 0.4536, 0.4645, 0.6832], ["O", 0.0242, 0.57, 0.5388], ["Zn", 0.6301, 0.1453, 0.6338], ["Zn", 0.8576, 0.7809, 0.5763], ["O", 0.4773, 0.638, 0.8948], ["Zn", 0.4452, 0.2703, 0.6249], ["O", 0.4229, 0.868, 0.4288], ["Zn", 0.5745, 0.9478, 0.7053], ["Y", 0.7081, 0.4742, 0.7977], ["Zn", 0.2308, 0.2228, 0.5781], ["O", 0.9183, 0.5241, 0.4722], ["Y", 0.1136, 0.4598, 0.7422], ["Zn", 0.0407, 0.9644, 0.6945], ["Zn", 0.188, 0.8182, 0.4801], ["Zn", 0.5185, 0.3028, 0.8372], ["O", 0.5799, 0.6909, 0.6692], ["Y", 0.5665, 0.9532, 0.5892], ["Zn", 0.4324, 0.4256, 0.5678], ["O", 0.5039, 0.77, 0.5026], ["O", 0.036, 0.0657, 0.46], ["O", 0.0708, 0.1184, 0.6665], ["O", 0.5505, 0.3544, 0.4555], ["Zn", 0.8242, 0.2875, 0.8554], ["Zn", 0.3156, 0.9201, 0.5511], ["O", 0.1936, 0.9911, 0.9464], ["Zn", 0.1812, 0.7156, 0.6833], ["O", 0.6062, 0.9791, 0.6518], ["O", 0.041, 0.2703, 0.9556], ["O", 0.8008, 0.2759, 0.9167], ["O", 0.5938, 0.7354, 0.8279], ["Zn", 0.2935, 0.0052, 0.7159], ["Zn", 0.3335, 0.714, 0.6015], ["Zn", 0.6693, 0.1823, 0.7666], ["O", 0.892, 0.2711, 0.701], ["O", 0.8568, 0.9237, 0.4266], ["O", 0.7929, 0.1487, 0.6494], ["O", 0.6837, 0.1161, 0.5789], ["O", 0.3487, 0.8757, 0.8785], ["O", 0.6751, 0.3449, 0.7492], ["Zn", 0.726, 0.981, 0.4567], ["Zn", 0.8947, 0.9922, 0.8472], ["Zn", 0.6039, 0.1985, 0.4673], ["O", 0.1462, 0.7416, 0.905], ["O", 0.2697, 0.9506, 0.4962], ["O", 0.9366, 0.8027, 0.9601], ["O", 0.8659, 0.3426, 0.7963], ["O", 0.2115, 0.1488, 0.8903], ["O", 0.8275, 0.7041, 0.6764], ["O", 0.2704, 0.051, 0.8138], ["O", 0.0343, 0.8322, 0.4681], ["Zn", 0.7717, 0.9649, 0.6468], ["O", 0.8583, 0.2434, 0.5207], ["Zn", 0.8455, 0.5275, 0.6001], ["O", 0.5767, 0.1637, 0.8118], ["O", 0.9926, 0.072, 0.9064], ["O", 0.7539, 0.9214, 0.8144], ["Zn", 0.4585, 0.2366, 0.9288], ["O", 0.3585, 0.4164, 0.4267], ["O", 0.8247, 0.9859, 0.5068], ["Zn", 0.833, 0.5743, 0.8748], ["Zn", 0.7336, 0.8103, 0.8595], ["O", 0.4694, 0.9909, 0.5364], ["Zn", 0.2807, 0.1875, 0.8471], ["O", 0.5458, 0.576, 0.4461], ["Y", 0.3788, 0.345, 0.4905], ["Zn", 0.6258, 0.8457, 0.787], ["O", 0.87, 0.9637, 0.6896], ["Zn", 0.8613, 0.582, 0.518], ["Zn", 0.6653, 0.7636, 0.5048], ["O", 0.7542, 0.0006, 0.9442], ["Zn", 0.4748, 0.1518, 0.701], ["Zn", 0.6074, 0.4861, 0.4884], ["O", 0.3318, 0.0889, 0.6701], ["Zn", 0.8968, 0.1289, 0.4806], ["O", 0.1001, 0.3117, 0.5669], ["O", 0.01, 0.8469, 0.5584], ["O", 0.1057, 0.6402, 0.9774], ["Zn", 0.4303, 0.0871, 0.7914], ["O", 0.1802, 0.323, 0.7], ["O", 0.1035, 0.5234, 0.7996], ["O", 0.8865, 0.3589, 0.43], ["O", 0.2041, 0.5699, 0.7035], ["O", 0.6285, 0.1764, 0.9851], ["Zn", 0.5862, 0.9782, 0.9269], ["Zn", 0.9487, 0.1246, 0.6335], ["Zn", 0.393, 0.8049, 0.7644], ["Zn", 0.1114, 0.4662, 0.5724], ["O", 0.2837, 0.7003, 0.4597], ["Zn", 0.1163, 0.1391, 0.9386], ["O", 0.2722, 0.7643, 0.7996], ["O", 0.5622, 0.2417, 0.5177], ["O", 0.8092, 0.7369, 0.5257], ["Zn", 0.0774, 0.9854, 0.5734], ["O", 0.4469, 0.6717, 0.7375], ["O", 0.626, 0.0986, 0.722], ["Y", 0.6903, 0.3048, 0.5556], ["O", 0.9142, 0.8052, 0.7581], ["O", 0.373, 0.142, 0.7433], ["Zn", 0.0467, 0.2192, 0.7105], ["Zn", 0.7333, 0.2882, 0.9663], ["O", 0.0955, 0.2362, 0.7634], ["O", 0.8317, 0.1059, 0.7614], ["Zn", 0.4489, 0.935, 0.4856], ["Zn", 0.9669, 0.7297, 0.6498], ["O", 0.8885, 0.8682, 0.8809], ["O", 0.381, 0.8203, 0.971], ["O", 0.9529, 0.0947, 0.5815], ["O", 0.1027, 0.5348, 0.4367], ["Zn", 0.7862, 0.8317, 0.9347], ["Zn", 0.6582, 0.3949, 0.9031], ["Zn", 0.9551, 0.3586, 0.9175], ["Zn", 0.3729, 0.5329, 0.7253], ["O", 0.5499, 0.2513, 0.6671], ["Zn", 0.2598, 0.5386, 0.44], ["O", 0.7191, 0.4471, 0.6724], ["O", 0.2524, 0.4926, 0.4984], ["O", 0.7484, 0.694, 0.8999], ["Zn", 0.887, 0.6527, 0.7736], ["O", 0.8538, 0.3721, 0.9906], ["Zn", 0.3405, 0.0153, 0.6231], ["O", 0.6767, 0.8084, 0.4532], ["O", 0.4586, 0.0804, 0.9222], ["O", 0.704, 0.6049, 0.6027], ["O", 0.3164, 0.6954, 0.6545], ["O", 0.2577, 0.748, 0.5525], ["Zn", 0.4982, 0.608, 0.841], ["Y", 0.3248, 0.7276, 0.9202], ["O", 0.4726, 0.921, 0.7982], ["Zn", 0.7076, 0.7316, 0.6376], ["O", 0.3291, 0.5401, 0.9444], ["O", 0.9556, 0.5182, 0.9058], ["Zn", 0.2709, 0.2674, 0.747], ["O", 0.6183, 0.9352, 0.8753], ["Zn", 0.5914, 0.3741, 0.703], ["O", 0.4072, 0.5518, 0.6029], ["O", 0.6616, 0.8383, 0.7345], ["O", 0.5663, 0.6292, 0.978], ["Y", 0.3646, 0.6417, 0.5133], ["O", 0.2865, 0.3104, 0.6252], ["O", 0.864, 0.5759, 0.8203], ["O", 0.7253, 0.5983, 0.7506], ["Zn", 0.8454, 0.3655, 0.7412]]}, "definitions": "The barrier for holes is the channel's valence edge less the insulator's, and that for electrons is the insulator's conduction edge less the channel's. By our own rule, the glass's valence edge passes over one filled level for every 20 anions, which in oxides usually puts it 0.2 to 0.7 eV under the highest, and with nitrogen can put it further. Its conduction edge passes over up to as many empty levels that are spread over fewer than ten atoms.", "run_times": ["r²SCAN and HSE06 on the channel's crystal in our DFT code (8 atoms): 322 s on 16 vCPUs (Intel Xeon).", "melt, quench and vibrations of the glass with PET-MAD, 6 runs (131 atoms): 2,338 to 2,551 s each on 4 vCPUs (AMD EPYC).", "r²SCAN relaxation of the glass in our DFT code, 6 runs (131 atoms): 335 to 768 s each on 16 vCPUs (Intel Xeon).", "levels of the glass in our DFT code, once with HSE06 and twice with dielectric-dependent PBE0, 6 runs (131 atoms): 613 to 1,417 s each on 16 vCPUs (AMD EPYC, Intel Xeon).", "melt and quench of the insulator on the channel with PET-MAD, 10 runs (295 atoms): 610 to 1,778 s each on 16 vCPUs (AMD EPYC, Intel Xeon).", "r²SCAN relaxation of the stack in our DFT code, 10 runs (295 atoms): 332 to 806 s each on 16 vCPUs (AMD EPYC, Intel Xeon)."]}